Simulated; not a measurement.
{"formula": "BaSr2Sc2O6", "space_group": "I4/mmm", "property": "phonon spectrum", "method": {"name": "harmonic phonons by finite displacements in r²SCAN", "program": "Our DFT code for the forces and phonopy 4.13 for the interpolation, with our own scripts for the force constants and sums", "known_error": "In our tests of r²SCAN, 11 of 136 crystals with a measured structure had an imaginary mode, and in 7 crystals whose lowest mode was at 20i to 73i cm⁻¹, VASP's lay within 9 cm⁻¹ of it."}, "notes": ["The force constants are from frozen waves at 4 distinct wavevectors, on a superlattice that is at least 8 Å across.", "The LO–TO splitting is from Born charges and ε∞ found by perturbation theory in our DFT code with r²SCAN.", "The optical frequencies at Γ are without the shift of the longitudinal modes.", "The zone's boundary is listed only where a wave doubles the cell.", "The dispersion's lines are in the reciprocal axes of the conventional cell, and run from Γ up to the wave that doubles the primitive cell. A point with * is interpolated, which is least sure for the lowest branches, and can make a real mode imaginary. At ζ = 0 the longitudinal modes have their shift for that direction. On a superlattice under 10 Å across, a low mode with * can be off by half or more, as one was in our test of HfVGe.", "A negative frequency is an imaginary one.", "Wavevectors q are in the reciprocal axes of the conventional cell.", "The remaining notes are on the crystal's structure and ground state.", "The gap in r²SCAN is typically 20 to 30% too narrow, by our tests."], "caution": "Some of these results are doubtful; see the notes after them.", "values": {"has_imaginary_modes": true, "most_imaginary_frequency_cm-1": -79, "most_imaginary_at": "q = (1/2, 1/2, 0)", "highest_frequency_cm-1": 748, "optical_frequencies_at_gamma_cm-1": [65, 65, 71, 71, 115, 115, 129, 129, 158, 169, 180, 186, 202, 208, 208, 232, 234, 234, 309, 309, 317, 317, 402, 436, 498, 498, 498, 498, 662, 698], "highest_longitudinal_frequency_at_gamma_cm-1": 748, "frequencies_at_zone_boundary_cm-1": {"q = (1/2, 1/2, 0)": [-79, -78, 49, 50, 91, 97, 99, 118, 125, 135, 140, 152, 159, 159, 176, 266, 273, 274, 276, 294, 296, 384, 388, 390, 394, 426, 445, 447, 464, 598, 598, 698, 703], "q = (1/2, 0, 1/2)": [-10, 84, 87, 88, 95, 100, 106, 115, 123, 146, 147, 168, 174, 183, 190, 251, 252, 284, 299, 299, 320, 329, 334, 341, 343, 433, 476, 477, 480, 580, 580, 673, 680], "q = (0, 0, 1)": [45, 45, 49, 49, 78, 78, 89, 89, 93, 101, 145, 145, 179, 185, 209, 209, 228, 231, 231, 233, 244, 310, 310, 317, 317, 442, 447, 498, 498, 498, 498, 698, 748]}, "dispersion_cm-1": {"(ζ, 0, 0)": {"ζ = 0": [0, 0, 0, 65, 65, 71, 92, 115, 129, 129, 150, 158, 169, 180, 186, 202, 208, 215, 232, 234, 234, 309, 317, 317, 402, 406, 436, 498, 498, 498, 642, 662, 698], "ζ = 1/2*": [17, 73, 87, 88, 95, 100, 109, 117, 129, 146, 147, 155, 181, 182, 191, 251, 252, 284, 299, 299, 320, 330, 334, 338, 346, 433, 476, 477, 480, 580, 581, 673, 680], "ζ = 7/12*": [-26, 71, 86, 86, 94, 100, 108, 120, 130, 138, 152, 164, 176, 185, 187, 247, 253, 280, 290, 293, 318, 322, 332, 334, 366, 431, 467, 478, 481, 569, 587, 669, 687], "ζ = 1": [45, 45, 49, 49, 78, 78, 89, 89, 93, 101, 145, 145, 179, 185, 209, 209, 228, 231, 231, 233, 244, 310, 310, 317, 317, 442, 447, 498, 498, 498, 498, 698, 748]}, "(ζ, ζ, 0)": {"ζ = 0": [0, 0, 0, 65, 65, 71, 92, 115, 129, 129, 150, 158, 169, 180, 186, 202, 208, 215, 232, 234, 234, 309, 317, 317, 402, 406, 436, 498, 498, 498, 642, 662, 698], "ζ = 1/4*": [61, 70, 73, 77, 78, 94, 102, 109, 117, 119, 142, 143, 192, 205, 216, 222, 238, 264, 272, 301, 306, 336, 336, 341, 372, 415, 455, 469, 473, 568, 617, 674, 689], "ζ = 1/2": [-79, -78, 49, 50, 91, 97, 99, 118, 125, 135, 140, 152, 159, 159, 176, 266, 273, 274, 276, 294, 296, 384, 388, 390, 394, 426, 445, 447, 464, 598, 598, 698, 703]}, "(0, 0, ζ)": {"ζ = 0": [0, 0, 0, 65, 65, 71, 71, 115, 115, 129, 129, 160, 180, 186, 202, 208, 208, 232, 234, 234, 251, 309, 309, 317, 317, 436, 452, 498, 498, 498, 498, 698, 748], "ζ = 1/2*": [26, 26, 50, 60, 60, 74, 74, 101, 101, 138, 139, 139, 180, 186, 208, 208, 216, 232, 232, 232, 249, 310, 310, 317, 317, 438, 450, 498, 498, 498, 498, 698, 748], "ζ = 1": [45, 45, 49, 49, 78, 78, 89, 89, 93, 101, 145, 145, 179, 185, 209, 209, 228, 231, 231, 233, 244, 310, 310, 317, 317, 442, 447, 498, 498, 498, 498, 698, 748]}}, "density_of_states": {"bin_width_cm-1": 40, "percent_of_modes": [1, 8, 17, 8, 8, 7, 7, 7, 8, 3, 4, 6, 2, 1, 4, 1, 2, 4, 0], "percent_imaginary": 1.1}, "mean_frequency_cm-1": null, "zero_point_energy_meV_per_atom": null, "vibrational_entropy_J_per_K_mol_atoms": null, "isochoric_heat_capacity_J_per_K_mol_atoms": null}, "structure": {"cell": {"a": 4.098, "c": 20.676}, "sites": [["Ba", "2a", 0, 0, 0], ["Sr", "4e", 0, 0, 0.1824], ["Sc", "4e", 0, 0, 0.3924], ["O", "4e", 0, 0, 0.2989], ["O", "8g", 0, 0.5, 0.0895]], "relaxed_in": "r²SCAN", "starting_structure": "a calculated one from the Open Quantum Materials Database"}, "ground_state": {"method": "r²SCAN", "program": "our DFT code", "energy_above_hull_meV_per_atom": 55, "magnetic_order": "none"}, "notes_on_the_results": {"notes": ["There are imaginary modes at 2 of the 4 wavevectors that were calculated. The lowest calculated mode is 79i cm⁻¹ at q = (1/2, 1/2, 0). It has 78% of its kinetic energy on O and 21% on Sr, and moves the atoms mostly perpendicular to c. O moves furthest. So the crystal would distort at 0 K, unless zero-point motion prevents it. Heat can make such a structure stable, which harmonic phonons can't show.", "The sums over the modes don't count as values, since they need every mode to be real. With every imaginary mode, which is 1.1% of all, taken as a real one of the same size, the sums over the zone give a mean frequency of 276 cm⁻¹, a zero-point energy of 51.4 meV per atom, and at 298 K an entropy of 26.4 and a heat capacity of 20.9 J/(K·mol of atoms). The lowest gap in the spectrum runs from 642 to 662 cm⁻¹."]}, "run_times": {"this_property": ["Our DFT code, r²SCAN single point (11 atoms, 200 k-points): 12 s on 4 vCPUs (AMD EPYC).", "Our DFT code, r²SCAN single point, 33 runs: from 10 s (11 atoms, 200 k-points) to 25 s (22 atoms, 100 k-points) on 16 vCPUs (AMD EPYC), summing to 10 min.", "Our DFT code, r²SCAN DFPT permittivity and Born charges with their ground state (11 atoms, 100 k-points, further k-points of its own for the field's response): 13 s on 16 vCPUs (AMD EPYC).", "phonopy, phonon spectrum and thermal properties from given force constants (11 atoms): 6 s on 4 vCPUs (Intel Xeon).", "phonopy, phonon density of states from given force constants (11 atoms): 3 s on 4 vCPUs (Intel Xeon).", "phonopy, phonon dispersion from given force constants (11 atoms): 1 s on 4 vCPUs (Intel Xeon).", "Together these used 2.9 vCPU-hours."]}}